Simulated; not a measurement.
{"formula": "K4Na2AsP", "space_group": "P-6m2", "property": "electric field gradients and quadrupole couplings", "method": {"name": "r²SCAN+rVV10", "program": "dft", "known_error": "In our tests on 74 crystals, 83 quadrupole couplings of various elements lay typically 10% from the measured ones, and within 25% four times in five, though small ones can be far off."}, "notes": ["The gradients are for atoms at rest. Vzz is the tensor's principal value of largest size. A coupling is the size of eQVzz/h, for the isotope's tabulated quadrupole moment Q (Stone, IAEA, INDC(NDS)-0833, 2021). A site's number counts its element's sites in the structure's order."], "caution": "The crystal's structure or ground state is in some doubt; see the notes after the results.", "values": {"sites": {"K1": {"Vzz_1e21_V_per_m2": -0.71, "asymmetry": 0.0, "isotope": "39K", "quadrupole_coupling_size_MHz": 1.03, "highest_NQR_line_MHz": 0.515}, "K2": {"Vzz_1e21_V_per_m2": -1.06, "asymmetry": 0.0, "isotope": "39K", "quadrupole_coupling_size_MHz": 1.54, "highest_NQR_line_MHz": 0.769}, "Na1": {"Vzz_1e21_V_per_m2": 2.08, "asymmetry": 0.0, "isotope": "23Na", "quadrupole_coupling_size_MHz": 5.24, "highest_NQR_line_MHz": 2.62}, "Na2": {"Vzz_1e21_V_per_m2": 2.05, "asymmetry": 0.0, "isotope": "23Na", "quadrupole_coupling_size_MHz": 5.15, "highest_NQR_line_MHz": 2.57}, "As": {"Vzz_1e21_V_per_m2": 1.01, "asymmetry": 0.0, "Vzz_axis": "along c", "isotope": "75As", "quadrupole_coupling_size_MHz": 7.59, "highest_NQR_line_MHz": 3.79}, "P": {"Vzz_1e21_V_per_m2": -0.149, "asymmetry": 0.0}}}, "structure": {"cell": {"a": 5.241, "c": 10.325}, "sites": [["K", "2g", 0, 0, 0.3378], ["K", "2h", "1/3", "2/3", 0.1674], ["Na", "1e", "2/3", "1/3", 0], ["Na", "1f", "2/3", "1/3", 0.5], ["As", "1a", 0, 0, 0], ["P", "1d", "1/3", "2/3", 0.5]], "relaxed_in": "r²SCAN+rVV10", "starting_structure": "a calculated one from the Open Quantum Materials Database"}, "ground_state": {"method": "r²SCAN+rVV10", "program": "dft", "energy_above_hull_meV_per_atom": 1, "magnetic_order": "none"}, "notes_on_the_results": {"notes": ["By Löwdin's projections, As's p orbital along the axis of Vzz holds 1.61 electrons, and the two across it 1.60 each on average. These counts move charge from anions to cations, so they compare only between sites with like neighbours, and to about 0.03 electron. In our tests an imbalance of under 0.2 electron followed the gradient poorly.", "The remaining notes are on the crystal's structure and ground state.", "At its size, the gap in r²SCAN+rVV10 is typically 20 to 40% too narrow, by our tests, and can be under half the real one."]}, "run_times": {"this_property": ["r²SCAN+rVV10 single point with electric field gradients (8 atoms, 196 k-points): 22 s on 4 vCPUs (Intel Xeon).", "r²SCAN+rVV10 single point (8 atoms, 196 k-points): 24 s on 4 vCPUs (Intel Xeon).", "Together these used 3.1 vCPU-minutes."]}}